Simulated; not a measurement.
{"formula": "Ho2Zn(SO4)2(TeO3)2", "space_group": "P-1", "property": "electronic permittivity and Born charges", "method": {"name": "HSE06 perturbation theory, with the ions held, on the structure from r²SCAN", "program": "our DFT code", "known_error": "In our tests of HSE06 on 19 crystals without moments, the electronic permittivity was typically 2% from the measured one, and at worst 35% too low, but no tested crystal had 4f in the core."}, "notes": ["The indices and the reflectance, at normal incidence, hold well below the gap and above the vibrations, and the polarisability is by Clausius and Mossotti's relation. A single permittivity is a mean over directions, and the single index and the reflectance follow from the mean electronic permittivity. The principal indices are listed lowest first, and the birefringence is their spread.", "Tensors have x along a and y in the plane of a and b, and a Born tensor is that of the atom at its site's listed position, with a row for each direction of the field. An element's sites are numbered in the structure's order.", "The structure's stability wasn't tested in HSE06.", "The values leave out spin–orbit coupling.", "The remaining notes are on the crystal's structure and ground state.", "Ho is calculated as trivalent, with its 4f electrons held in the core, so their moment and levels are left out. Its PAW file is pslibrary's, regenerated with an added f projector that was set by agreement with VASP.", "The gap in r²SCAN is usually too narrow, but the 4f levels that are left out, above all Pr's and Tb's, can really lie inside a wide gap, and make the real one narrower still.", "The ground state's values with spin–orbit coupling are our DFT code's without it, plus the changes that VASP finds in r²SCAN, since our DFT code can't add it with our PAW files that hold 4f electrons in the core."], "values": {"electronic_permittivity": 3.17, "refractive_index": 1.78, "principal_refractive_indices": [1.726, 1.792, 1.821], "birefringence": 0.095, "reflectance_below_the_gap": 0.079, "electronic_polarisability_Å3_per_formula_unit": 28.3, "electronic_permittivity_tensor": [[3.32, 0.01, 0], [0.01, 3.08, -0.11], [0, -0.11, 3.11]], "born_charges_e": [{"site": "Ho", "mean": 4.08, "tensor": [[4.4, -0.1, 0.11], [0.18, 3.82, 0.29], [-0.04, -0.08, 4.03]]}, {"site": "Zn", "mean": 2.45, "tensor": [[2.72, 0.06, -0.22], [-0.29, 2.29, -0.42], [-0.06, 0.21, 2.34]]}, {"site": "Te", "mean": 3.41, "tensor": [[3.97, 0.14, -0.03], [0.15, 3.08, -0.66], [0.14, -0.68, 3.18]]}, {"site": "S", "mean": 3.82, "tensor": [[3.69, -0.02, 0.33], [-0.3, 3.9, 0.52], [-0.03, 0.56, 3.86]]}, {"site": "O1", "mean": -1.6, "tensor": [[-1.63, -0.32, -0.41], [-0.41, -1.94, -0.07], [-0.34, -0.09, -1.23]]}, {"site": "O2", "mean": -1.73, "tensor": [[-1.27, 0.05, -0.14], [0.14, -1.74, -0.93], [-0.05, -0.93, -2.19]]}, {"site": "O3", "mean": -1.72, "tensor": [[-1.4, 0.15, -0.62], [0.25, -2.05, 0.42], [-0.57, 0.38, -1.7]]}, {"site": "O4", "mean": -1.93, "tensor": [[-1.66, 0.07, 0.85], [-0.38, -1.96, 0.83], [0.88, 0.45, -2.18]]}, {"site": "O5", "mean": -1.86, "tensor": [[-2.07, 0.6, 0.33], [0.45, -1.71, 0.21], [-0.09, 0.62, -1.78]]}, {"site": "O6", "mean": -1.99, "tensor": [[-2.89, -1.03, -0.89], [-0.5, -1.28, -0.1], [-0.44, -0.1, -1.82]]}, {"site": "O7", "mean": -1.71, "tensor": [[-2.5, 0.44, 0.57], [0.57, -1.27, -0.29], [0.57, -0.23, -1.35]]}]}, "structure": {"cell": {"a": 5.232, "b": 7.776, "c": 8.055, "alpha": 64.27, "beta": 73.24, "gamma": 85.44}, "sites": [["Ho", "2i", 0.0775, 0.2518, 0.5177], ["Zn", "1a", 0, 0, 0], ["Te", "2i", 0.4847, 0.7255, 0.1625], ["S", "2i", 0.2408, 0.7538, 0.7483], ["O", "2i", 0.1092, 0.5913, 0.751], ["O", "2i", 0.1336, 0.77, 0.9304], ["O", "2i", 0.1785, 0.9249, 0.5865], ["O", "2i", 0.2479, 0.5593, 0.3958], ["O", "2i", 0.2487, 0.923, 0.1686], ["O", "2i", 0.2783, 0.1943, 0.7459], ["O", "2i", 0.4686, 0.2672, 0.2871]], "relaxed_in": "r²SCAN", "starting_structure": "a calculated one from the Materials Project"}, "ground_state": {"method": "r²SCAN", "program": "our DFT code", "energy_above_hull_meV_per_atom": 0, "magnetic_order_without_4f_moments": "none"}, "run_times": {"this_property": ["Our DFT code, HSE06 single point (21 atoms, 12 k-points): 71 s on 16 vCPUs (Intel Xeon).", "Our DFT code, HSE06 DFPT permittivity and Born charges with their ground state (21 atoms, 12 k-points): 6.5 min on 16 vCPUs (Intel Xeon).", "Together these used 2.0 vCPU-hours."]}}